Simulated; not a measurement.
{"property": "adsorption energy", "adsorbate": "NH", "adsorbate_name": "imidogen", "adsorbate_formula": "HN", "surface": "Ru(0001), with a quarter layer of O in hcp hollows (2×2)", "series": ["Adsorption of NHx on Ru(0001), with a quarter layer of O in hcp hollows (2×2), changing the number of H", "Adsorption of NH on the metals, nitrides and oxides that meet in selective deposition, changing the surface", "Adsorption of NH on Ru(0001), changing how the surface is ended"], "definition": "The energy of the slab with one adsorbate, less those of the relaxed clean slab and the free adsorbate, so that a negative one means binding. It has no zero-point, thermal or spin–orbit term.", "method": "Plane-wave PAW DFT in our DFT code, with a dipole correction and Gaussian smearing of 0.2 eV, extrapolated to none. r²SCAN+rVV10 relaxed the slabs at a cutoff of 570 eV with a shifted 2×2 mesh, and their energies are single points with a shifted 3×3 mesh. rev-vdW-DF2, vdW-DF2 and RPBE each relaxed the lowest structure and its references again, with no search of its own (so a looser form may be lower in it) and with the slab scaled to its own lattice, at 510 eV (570 for vdW-DF2). VASP 6.6.1 repeated the main single points at 600 eV, from two starts of the spins and with a free moment. Its slabs had real-space projectors, and each of their starts began with a rough run in RPBE. The free adsorbate is in a box, at Γ with 0.01 eV of smearing. Our DFT code's cutoffs are the middle of a smooth edge, and its single points have its search for lower electronic states. The slab's runs have no spin, and that with the adsorbate was tested for a magnetic state.", "slab": "The slab was cut from the bulk crystal, with 4 atomic layers. The lowest 2 are held at the bulk's places. Its cell has 64 Ru and 4 O, and one adsorbate on one side, which is 0.99 per nm².", "search": "The learned potential PET-MAD with D3 and another learned potential proposed poses from 208 starts and 24 further moves. DFT took a few steps in 10 trials, and went on to relax 3. The search was for the whole molecule, and didn't look for its reactions, whose products may lie much lower. Starts were put in contact, so a barrier may lie between the gas and a structure here.", "known_errors": "This sort of face wasn't checked against measurements. On others r²SCAN+rVV10 mostly bound small adsorbates too strongly, with mean errors of 23% for atoms, radicals and CO on bare metals, 31% for other molecules there and 41% on bare conducting compounds. Against the RPA on its own structures, on Cu, Ru, Mo and TiN, r²SCAN+rVV10 bound molecules more strongly by 0.42 eV on average (44%, in 38 cases), and atoms and radicals by 0.45 eV (12%, in 17). rev-vdW-DF2 did so by 21% and 13%. In 70 random cases, two searches that were at least as thorough as this one differed by over 0.05 eV in five (by up to 1.2 eV, or about 50%), and in a sixth only one of them found a minimum with the molecule whole. So a lower structure is missed in a few per cent or more. In 25 cases, 1.3 to 2 times the area moved the energy by 0.02 eV on average (1%), and 0.19 at most. On ten metallic faces two more held layers moved CO's and O's energies by 0.06 eV on average (2%), and by 0.13 at most.", "adsorption_energy_eV": {"r²SCAN+rVV10": -4.72, "rev-vdW-DF2": -4.9, "vdW-DF2": -4.07, "RPBE": -4.18, "r²SCAN+rVV10 in VASP": -4.72}, "agreement": "The 4 functionals agree on the sign. They span 0.83 eV, or 18% of r²SCAN+rVV10's value.", "in_r²SCAN+rVV10": {"geometry": {"about": "A bond here is a distance within 0.4 Å of the sum of two covalent radii, or 0.3 Å with H.", "binding": "Its N is bonded to 3 Ru of the surface, in a hollow with an atom of the next layer beneath it.", "bonds_to_the_surface": {"adsorbate N to surface Ru": {"ang": [1.99], "bond_index_ICOBI": [0.59]}, "adsorbate N to surface Ru (which had 1 O among its neighbours)": {"ang": [2.0, 2.0], "bond_index_ICOBI": [0.57, 0.57]}}, "height_of_its_lowest_N_over_the_outermost_O_ang": 0.11, "its_most_changed_bonds_free_and_adsorbed_ang": {"N–H": [[1.04, 1.018]]}, "largest_move_in_the_slab_but_for_H_ang": {"O": 0.13}, "shortest_distance_to_its_periodic_images_ang": 10.79}, "parts_of_the_energy_eV": {"straining_the_slab": 0.25, "straining_the_adsorbate": 0.01, "joining_the_two_in_those_shapes": -4.98}, "rVV10's_term_within_the_whole_eV": -0.17, "bader_charges_e": {"net_on_the_adsorbate's_atoms": -0.62, "at_its_closest_bonds_before_and_after": {"surface Ru": [-0.01, 0.22], "adsorbate N": [-0.32, -1.04], "surface Ru (which had 1 O among its neighbours)": [0.24, 0.44]}}, "dipole_of_the_free_adsorbate_debye": 1.52, "work_function_clean_and_covered_eV": [5.29, 5.05], "d_band_centre_of_the_clean_site_from_the_fermi_level_eV": {"Ru": -1.64}, "moments_muB": {"free_adsorbate": 2.0, "clean_slab": 0.0, "slab_with_the_adsorbate": 0.0, "of_which_on_the_adsorbate_by_hirshfeld": 0.0}, "vibrations": {"about": "Harmonic and unscaled. The slab is fixed. Modes against the surface are rough, and those under 100 cm⁻¹ aren't listed.", "free_per_cm": [3262], "adsorbed_per_cm": [3463, 721, 716, 578, 450, 416], "change_of_zero_point_energy_on_adsorption_eV": 0.19}, "other_relaxed_structures": [{"binding": "Its N is bonded to 3 Ru of the surface, in a hollow with an atom of the next layer beneath it. Within the slab 2 Ru–O bonds opened and 2 Ru–O bonds formed.", "closest_bonds": ["adsorbate N to surface Ru (which had 1 O among its neighbours), 1.98 Å", "adsorbate N to surface Ru (which had 1 O among its neighbours), 2.01 Å"], "energy_from_the_same_zero_eV": -4.68}, {"binding": "Its N is bonded to 3 Ru of the surface, in a hollow with no atom of the next layer beneath it.", "closest_bonds": ["adsorbate N to surface Ru (which had 1 O among its neighbours), 2.01 Å", "adsorbate N to surface Ru (which had 1 O among its neighbours), 2.01 Å"], "energy_from_the_same_zero_eV": -4.61}], "structure": {"about": "In Å, from the slab's nearest atom, with z along the outward normal.", "cell_ang": [[10.788, 0.0, 0.0], [-5.394, 9.343, 0.0], [0.0, 0.0, 24.0]], "adsorbate": ["N -1.31 0.75 1.30", "H -1.29 0.74 2.32"], "nearest_atoms_of_the_slab": ["Ru 0.00 0.00 0.00", "Ru -2.73 0.04 0.10", "Ru -1.40 2.35 0.10", "O 0.08 3.20 1.21", "O -2.73 -1.67 1.21", "Ru -4.01 2.31 0.01", "Ru -1.38 0.80 -2.09", "Ru 1.44 2.31 0.03", "Ru -1.28 -2.40 0.03", "Ru 2.68 0.09 0.03"]}}, "as_the_other_functionals_relaxed_it": {"rev-vdW-DF2": {"lattice_longer_by_percent": 0.5, "bond_from_its_N_to_Ru_ang": 2.0}, "vdW-DF2": {"lattice_longer_by_percent": 3.6, "bond_from_its_N_to_Ru_ang": 2.04}, "RPBE": {"lattice_longer_by_percent": 1.4, "bond_from_its_N_to_Ru_ang": 2.01}}, "orbital_levels_from_the_vacuum_eV": {"about": "An empty level within 1.2 eV of the vacuum is left out.", "r²SCAN+rVV10": {"free_adsorbate": {"highest_filled": -8.48, "lowest_empty": -3.37}}}, "runs_below": "They are those on the slab with its adsorbate, and any that ran out of memory. The references' had like inputs, and are left out with their warnings. The first steps were stopped after six on purpose, which our DFT code can call a failure.", "run_times": ["relaxations with a learned potential, and not DFT (70 atoms): 16 s on one shared H100.", "search for poses with the learned potential PET-MAD-S 1.6.0 and D3 (70 atoms): 484 s on 16 vCPUs (AMD EPYC).", "r²SCAN+rVV10 first steps from several poses in our DFT code, 3 runs (70 atoms): 270 to 1,154 s each on 8 vCPUs (AMD EPYC, Intel Xeon).", "r²SCAN+rVV10 forces at displaced structures, for vibrations, in our DFT code (70 atoms): 1,370 s on 8 vCPUs (Intel Xeon).", "r²SCAN+rVV10 single point in our DFT code (70 atoms): 5,166 s on 16 vCPUs (Intel Xeon).", "r²SCAN+rVV10 single point in our DFT code, 2 runs (70 atoms): 324 to 418 s each on 8 vCPUs (AMD EPYC, Intel Xeon).", "rev-vdW-DF2 relaxation in our DFT code (70 atoms): 47 s on 8 vCPUs (AMD EPYC).", "rev-vdW-DF2 single point in our DFT code (70 atoms): 151 s on 8 vCPUs (Intel Xeon).", "vdW-DF2 relaxation in our DFT code (70 atoms): 107 s on 8 vCPUs (AMD EPYC).", "vdW-DF2 single point in our DFT code (70 atoms): 214 s on 8 vCPUs (Intel Xeon).", "RPBE relaxation in our DFT code (70 atoms): 57 s on 8 vCPUs (AMD EPYC).", "RPBE single point in our DFT code (70 atoms): 98 s on 8 vCPUs (Intel Xeon)."]}